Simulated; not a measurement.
{"step": "IrH(CO)4* → IrH(CO)3* + CO*", "covered_by": "O*, 8 in the cell, or 7.8 a nm²", "face": "Ir(111)", "about": "Part of a network of reactions for the thermal atomic layer deposition of Ir on itself. The slab was cut from the crystal at rev-vdW-DF2's lattice (a = 3.859 Å), and is 11.1 Å thick, with its lowest 67% of atoms held. In rev-vdW-DF2's tests of this slab with Cl, CO and an adatom, a finer k-mesh than the energies' moved an energy of adsorption by up to 0.02 eV (1.0%), a wider cell (where the site was the same) by 0.05 eV (2.3%), and more held layers by 0.06 eV (2.9%), where the percentages are of those energies' mean size.", "method": "Plane-wave PAW DFT in our DFT code. rev-vdW-DF2 made the structures and vibrations, from starts that learned potentials proposed, and r²SCAN+rVV10, optB88-vdW and RPBE are single points on those structures. optB88-vdW is close kin to rev-vdW-DF2, so their agreement shows little. RPBE has no dispersion, so it binds large fragments too weakly, to the slab and to each other. A star marks what is adsorbed. Energies are electronic, with no zero-point energy unless they say so. PET-MAD ran with D3 dispersion. The slab is Ir96, with its lowest 64 atoms held, in a cell of 1.03 nm² by 30 Å, with a dipole correction. Its k-mesh is 2×2 shifted for structures and 3×3 shifted for energies, which are extrapolated from a Gaussian smearing of 0.2 eV. Each energy had a search for lower electronic states. rev-vdW-DF2's also tested for a magnet, and the other methods have spin only where it found one. In a bond or a structure the slab's atoms are marked (s) and the layer's (l), and z is from the slab's highest atom under the layer alone. Atoms count as bonded within 1.22 times the sum of their covalent radii plus 0.1 Å, and hollows of different stacking aren't told apart. Wavenumbers are with the slab held still, so by the reduced mass the stretch of a bond to one of its atoms is too low, by up to about half where that atom is much the lighter. The layer is held still too, so the stretch of a heavy atom's bond to one of its light atoms can be several times too low. The layer's copies are spectators, and whatever the equation names is added to them. Every structure has that same count, which stay whole on the slab but are arranged anew, and its energy is taken against the layer alone, as its own search arranged it, which needn't be the lowest way. What is added can squeeze the spectators into the rest of a small cell, which can cost more than on a wide face at this coverage. Only a metal atom that is added, bare or in a complex, may bond to spectators, and not if one of its ligands is their like. Any other bond to one counts as another species, and so as another step. Whether such a layer would form, or last at a process's temperature, isn't tested here. Each reactant and product is at its lowest found, in a cell of its own with the whole layer. But IrH(CO)4* was sought by landing the free molecule, so a lower form may lie behind a barrier. A path may pass through such a form, and the values still count from the given one.", "the_layer_alone_in_rev-vdW-DF2": {"copies_by_their_bonds": {"O to 3 Ir": 8}}, "search": "The learned potential PET-MAD began 18 scans and 40 guesses with the bonds half made, tried tops in 64 further arrangements of the spectators, and refined the lowest. DFT tried 2 of its lowest paths, and a lower one may exist. Moves between sites, of the spectators too, are taken to be faster than the step.", "known_errors": ["Against 15 barriers of small molecules on Ru, Rh, Ir and NiAl, derived from measurements (three are those of functionals that match molecular beams, one of them RPBE), the mean absolute error was 0.41 eV (46% of the mean size) in rev-vdW-DF2, 0.50 (55%) in r²SCAN+rVV10, 0.35 (39%) in optB88-vdW and 0.16 (18%) in RPBE. On average rev-vdW-DF2 put the 7 from the gas 0.56 eV (77%) too low, the 5 splittings on the surface 0.29 eV (31%) too low and the 3 recombinations 0.28 eV (22%) too high. In rev-vdW-DF2, 29 differences between them of over 0.2 eV (0.87 on average) were 58% off, and 86% had the right sign. So rev-vdW-DF2 missed our pass mark (0.2 eV and 25%, with differences under 50% off and 85% right in sign). RPBE met it. Trends between faces are barely tested. No measured case had a halogen, a precursor or a large ligand, or was on Mo or a silicide.", "In all 26 whole reactions that were checked against tabulated enthalpies (of metal halides, carbonyls and RuO₄), all four methods put the way from the gaseous precursor to the film too far uphill, by a mean 1.6 to 1.9 eV a molecule (47% to 57% of the mean size). Their spread doesn't show this error, and how it's shared among the steps is unknown.", "That check is of clean faces. Among spectators only two values were checked, water's binding among O on Ru and CO's barrier to burning among O on Rh (with 0.44 of a layer, against the measured 0.5), and the mean absolute error was 0.18 eV (20% of the mean size) in rev-vdW-DF2, 0.33 (37%) in r²SCAN+rVV10, 0.18 (21%) in optB88-vdW and 0.27 (30%) in RPBE. These are too few for a pass.", "A lower arrangement may exist. A fragment that is no step's reactant has seldom had such a start.", "Of 161 random states and tops on covered faces, a search twice as long from another seed found one lower by over 0.1 eV for 29 (18%), by 1.12 eV at most, and only a higher one for 25. It found one for 1 of the 2 that had none.", "In 14 random cases with no spin in the narrower cells, VASP's r²SCAN+rVV10 gave the saddles' heights over their two ends within 0.008 eV of this program's on average (1.0% of their mean size), and 0.04 eV at worst."], "outcome": "The top is a saddle that was converged on DFT's forces, with a negative curvature along its mode. DFT relaxations from its two sides gave the structures before and after it. Those could stop at 0.05 eV/Å, so either may be a shelf and no true minimum. The Ir–C distance is already 2.65 Å in the minimum before this saddle, which is past what counts as a bond. ", "entrance": "PET-MAD pressed the molecule through the layer onto the slab and lifted it off in several ways, and DFT relaxed only the highest point of the lowest one or two, with the height of its centre held and springs that keep its bonds from stretching far, which can raise it. A point whose layer then moved by over 0.8 Å is passed over, so the easiest way in may be lower. It lay 3.9 Å from the slab, and at -0.29 eV against the free molecule in rev-vdW-DF2. So no clear barrier over the gas was seen, but the potential may hide one further in.", "in_rev-vdW-DF2": {"apart": {"IrH(CO)4*": "Ir to 3 Ir; C to 1 Ir (×2); H to 1 Ir"}, "along_the_path": {"before": {"eV_against_the_top_on_the_structures_mesh": -0.17, "parting_Ir1–C2_Å": 2.65, "bonded": "Ir to 3 Ir; C to 1 Ir (×2); H to 1 Ir"}, "top": {"eV_against_the_top_on_the_structures_mesh": 0.0, "parting_Ir1–C2_Å": 3.09, "bonded": "Ir to 3 Ir; C to 2 Ir; C to 1 Ir; H to 1 Ir"}, "after": {"eV_against_the_top_on_the_structures_mesh": -0.1, "parting_Ir1–C2_Å": 3.33, "bonded": "Ir to 3 Ir; C to 2 Ir; C to 1 Ir; H to 1 Ir"}}, "at_the_top": {"bonds_to_the_slab_Å": {"Ir1–Ir(s)": [2.65, 2.76, 2.9], "C2–Ir(s)": [1.91, 2.43], "C6–Ir(s)": [2.04], "H10–Ir(s)": [1.72]}, "own_bonds_Å": {"C2–O3": 1.17, "Ir1–C4": 1.91, "C4–O5": 1.15, "Ir1–C6": 2.07, "C6–O7": 1.18, "Ir1–C8": 1.89, "C8–O9": 1.15, "Ir1–H10": 1.84}, "bader_charge_e": -0.02, "bader_charges_e": {"Ir1": 0.55, "C2": 0.88, "O3": -1.06, "C4": 1.01, "O5": -1.06, "C6": 0.87, "O7": -1.05, "C8": 1.01, "O9": -1.06}, "work_function_eV": {"the_layer_alone": 6.22, "with_it": 6.05}, "wavenumbers_cm-1": "183i 41 50 55 64 70 81 87 92 133 224 271 353 377 404 419 445 453 466 483 496 510 543 589 1136 1576 1818 1908 2034 2076", "to_the_nearest_spectators_Å": ["C6–O(l) 2.56", "H10–O(l) 3.02", "C2–O(l) 3.21"], "structure_Å": "Ir1 0.00 0.00 2.19; C2 2.84 1.14 1.72; O3 3.18 1.27 2.83; C4 0.75 -0.71 3.79; O5 1.20 -1.09 4.78; C6 -1.83 -0.96 2.29; O7 -2.49 -1.17 3.24; C8 -0.60 1.59 3.03; O9 -0.95 2.54 3.56; H10 0.72 -1.59 1.60; Ir(s) -0.89 0.91 -0.13; Ir(s) 0.47 -1.47 -0.09; Ir(s) 1.82 0.92 0.13; Ir(s) 4.48 0.95 -0.05; Ir(s) -2.13 -1.36 0.30; O(l) -3.69 -2.30 1.15; O(l) 0.42 -4.58 1.28; O(l) 5.85 0.16 1.25"}}, "notes": ["On the clean face's lowest proposed path DFT found no saddle, as it only falls towards the products, so there is no top to compare.", "Where a top lies below the reactants or the products, the barrier is only the rise to the higher of those.", "In RPBE the reactant lies above the free molecule at this structure, so barriers and rates from that state mean little there."], "doubts": ["Some of these results are doubtful; see the notes after them."], "notes_on_the_results": {"doubts": ["In rev-vdW-DF2 1 of 5 starts of IrH(CO)4* didn't stay as they were. The lowest of those became IrH(CO)3* + CO*, 0.65 eV below the given state, which may be short-lived."]}, "run_times": ["a search for a fragment's layers with the learned potential PET-MAD (114 atoms): 1,346 s on 16 vCPUs (AMD EPYC).", "anneals by molecular dynamics, and relaxations with a learned potential, and not DFT (104 atoms): 141 s on one shared H100.", "relaxations with a learned potential, and not DFT (104 atoms): 1 s on one shared H100.", "rev-vdW-DF2 relaxation of a slab in our DFT code, 5 runs (104 atoms): 69 to 231 s each on 16 vCPUs (AMD EPYC, Intel Xeon).", "rev-vdW-DF2 single point on a slab in our DFT code, with a search for lower electronic states, 4 runs (104 to 114 atoms): 49 to 756 s each on 16 vCPUs (AMD EPYC, Intel Xeon).", "a search for a fragment's poses with the learned potential PET-MAD (106 atoms): 2,146 s on 16 vCPUs (AMD EPYC).", "a search for a step's saddles with the learned potential PET-MAD, 2 runs (106 to 114 atoms): 2,296 to 3,838 s each on 16 vCPUs (AMD EPYC, Intel Xeon).", "a search for a fragment's poses among spectators with the learned potential PET-MAD (114 atoms): 1,458 s on 16 vCPUs (Intel Xeon).", "rev-vdW-DF2 search for a saddle and its ends in our DFT code, with the learned potential PET-MAD choosing the steps, 3 runs (114 atoms): 989 to 5,189 s each on 16 vCPUs (AMD EPYC, Intel Xeon).", "r²SCAN+rVV10 single point on a slab in our DFT code, with a search for lower electronic states, 2 runs (104 to 114 atoms): 360 to 461 s each on 16 vCPUs (Intel Xeon).", "optB88-vdW single point on a slab in our DFT code, with a search for lower electronic states, 2 runs (104 to 114 atoms): 115 to 119 s each on 16 vCPUs (AMD EPYC, Intel Xeon).", "RPBE single point on a slab in our DFT code, with a search for lower electronic states, 2 runs (104 to 114 atoms): 72 to 74 s each on 16 vCPUs (AMD EPYC).", "rev-vdW-DF2 force constants of an adsorbate by finite differences in our DFT code, 2 runs (114 atoms): 815 to 1,161 s each on 16 vCPUs (AMD EPYC, Intel Xeon)."]}